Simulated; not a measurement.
{"formula": "V2AuSn", "space_group": "I4/mmm", "property": "magnetic moments under pressure", "method": {"name": "r²SCAN, from cells of slightly less and more volume with the shape and atoms relaxed, at 0 K", "program": "dft", "known_error": "In our tests of r²SCAN on three strongly magnetic metals, the net moment's fall with pressure was within 12% of the measured one in two of them, but three times too small in YFe₂, and in 29 crystals whose d ln m/d ln V was 1 or more, another meta-GGA found no magnetic order in half, and typically differed by a factor of two in the rest."}, "notes": ["r²SCAN can give V, Cr or Mn moments that are too large, or that the real metal lacks, and may then make it far too soft. In one test, on ten metals in which a third or more of the atoms were of those elements and had at least 1 μB, three bulk moduli were 24 to 43% below the measured ones, and the rest within 18%.", "The values leave out spin–orbit coupling.", "The remaining notes are on the crystal's structure and ground state.", "r²SCAN can give a metal moments that are too large, or that the real one lacks, and can choose the wrong order.", "r²SCAN's large moments on V made several metals' volumes over 5% too large in our tests."], "values": {"log_moment_slope_with_log_volume": 1.28, "hydrostatic_bulk_modulus_GPa": 126}, "structure": {"cell": {"a": 4.013, "c": 8.379}, "sites": [["V", "4d", 0, 0.5, 0.25], ["Au", "2a", 0, 0, 0], ["Sn", "2b", 0, 0, 0.5]], "relaxed_in": "r²SCAN", "starting_structure": "a calculated one from the Alexandria database"}, "ground_state": {"method": "r²SCAN", "program": "dft", "energy_above_hull_meV_per_atom": 0, "magnetic_order": "antiferromagnetic"}, "notes_on_the_results": {"notes": ["With 2% less and more volume (steps of 0.02 in ln V), and the shape and atoms relaxed, in the same magnetic order, the pressure changes by +2.64 and −2.39 GPa, which is a bulk modulus of 126 GPa. Each 1% of volume changes a by 0.36% and c by 0.27%.", "The integral of the spin density's size, which is 1.19 μB per atom, changes by −2.61% when squeezed and by +2.51% when stretched, so d ln m/d ln V is 1.28."]}, "run_times": {"this_property": ["r²SCAN relaxation in a fixed cell, 5 runs (4 atoms, 3,200 k-points, spin-polarised, 1 step): 15 to 23 s each on 16 vCPUs (Intel Xeon), summing to 91 s."]}}